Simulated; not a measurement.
{"formula": "Ga2O3", "space_group": "C2/m", "property": "a dopant's or impurity's charge states, levels and formation energy", "of": {"defect": "Mn on Ga's site", "site": ["Ga", "4i", 0.3413, 0, 0.1856]}, "series": ["Guests on Ga's site in Ga2O3 (C2/m)", "Mn on Ga's site in different crystals"], "results": {"r²SCAN": {"method": {"name": "r²SCAN supercell at one k-point, searched from several starting structures in PBEsol, corrected for its size, and set against HSE06's band edges, with the energies of the states that are stable or nearly so from a larger supercell of 160 atoms", "program": "VASP 6.6.1 for the supercells and the alignment of the band edges, and our DFT code for the host's permittivities, gap in HSE06 and competing phases, with our own scripts for the search, the relaxations and the size correction", "known_error": "As it's run here, against 45 measured levels of 3d metals on a site (19 in Si or Ge), this method was 0.21 eV off on average, or 17% of the gap (101% at worst), and mostly too high, where guessing mid-gap is 24% off. Any that it didn't find in the gap (8) count as at its edge. That missed our pass mark, since it often mistook the change from one guest to another. As it's run here, 30 levels of 3d metals were 0.19 eV from measured ones on average, or 22% of their mean depth, and mostly too high. Any that it didn't find in the gap (1) count as at its edge. The tests of the method as it's run here weren't blind: the calculation, and our rules for which values count, were refined after results on those cases had been seen, though nothing was fitted to them. With earlier builds and no larger supercell, a blind test passed our mark on 28 levels of Ti to Cu, nearly all in tetrahedral semiconductors, whose depths were 0.18 eV from measured ones on average (21% of the mean depth), though both in gaps of over 3.5 eV were 0.8 eV too high. Formation energies were checked only for 8 interstitial 3d metals in Si, and were 0.43 eV (16%) from measured ones on average, and mostly too low.", "formation_energies": "They are VASP's, all lowered by 0.08 eV, which is our DFT code's difference from it on single points at a charge of +1, each with its own elements. That is because VASP's PAW files here are lighter."}, "values": {"host_band_gap_in_HSE06_eV": 4.2, "stable_charges": [1, 0, -1], "transition_levels": [{"charges": "+1/0", "above_valence_band_eV": 2.69, "below_conduction_band_eV": 1.5}, {"charges": "0/-1", "above_valence_band_eV": 3.69, "below_conduction_band_eV": 0.51}], "formation_energy_with_fermi_level_at_valence_band_top_eV": {"+1": -2.36, "0": 0.33, "-1": 4.01}, "formation_energy_with_fermi_level_in_mid_gap_eV": -0.27, "growth_for_these_energies": {"favours_the_defect": "most", "chemical_potentials_from_elements_at_0_K_eV": {"Mn": -2.89, "Ga": -2.74}, "in_equilibrium_with": ["solid Mn₃GaO₆ (structure from our own calculations)"]}, "unpaired_electrons": {"+1": 3, "0": 4, "-1": 5}, "capture_of_a_carrier": {"charge_before": 0, "captures": "hole", "zero_phonon_line_eV": 2.69, "relaxation_energy_eV": 1.06, "mean_phonon_energy_meV": 64, "huang_rhys_factor": 16.5, "classical_barrier_to_nonradiative_capture_eV": 0.62, "emission_peak_if_radiative_eV": 1.63, "emission_width_at_300_K_eV": 0.67}}, "bader_charges": {"method": "Bader's partition of r²SCAN's density in our DFT code, on VASP's structures and spins, in units of e. They are usually much smaller than formal charges.", "by_the_cell's_charge": {"+1": {"guest": 2.03, "atom_that_it_replaces": 2.03, "nearest_neighbours": [{"element": "O", "count": 6, "mean_charge": -1.23, "in_the_perfect_crystal": -1.33}]}, "0": {"guest": 1.86, "atom_that_it_replaces": 2.03, "nearest_neighbours": [{"element": "O", "count": 6, "mean_charge": -1.3, "in_the_perfect_crystal": -1.33}]}, "−1": {"guest": 1.53, "atom_that_it_replaces": 2.03, "nearest_neighbours": [{"element": "O", "count": 6, "mean_charge": -1.35, "in_the_perfect_crystal": -1.33}]}}}, "second_code": {"method": "Our DFT code repeated the stable states in r²SCAN as single points on VASP's structures and spins, with its own PAW files and its own energies of the elements. It then searched each for a lower electronic state, with the spin free and the atoms held. The structures, the band edges, any change in a larger supercell and any hydrogen-like estimate are taken from the first calculation, so those aren't checked.", "levels_above_valence_band": {"(+1/0)": {"VASP_eV": 2.69, "dft_eV": 2.73, "difference_as_percent_of_the_gap": 0.9}, "(0/−1)": {"VASP_eV": 3.69, "dft_eV": 3.72, "difference_as_percent_of_the_gap": 0.9}}, "formation_energy_from_the_elements_in_mid_gap": {"VASP_eV": -0.34, "dft_eV": -0.42, "difference_as_percent": -24.2}, "search_by_charge": {"+1": "It found no state more than 0.05 eV lower.", "0": "It found no state more than 0.05 eV lower.", "−1": "It found no state more than 0.05 eV lower."}}}, "HSE06": {"method": {"name": "HSE06 supercell at one k-point, with the atoms relaxed from where r²SCAN left them after a search in PBEsol, and also from where the other hybrid did, and corrected for its size, with r²SCAN's changes of energy in a larger supercell of 160 atoms", "program": "Our DFT code, after the semilocal runs in VASP 6.6.1, with our own scripts for the search, the relaxations and the size correction", "known_error": "As it's run here, against 45 measured levels of 3d metals on a site (19 in Si or Ge), this method was 0.18 eV off on average, or 16% of the gap (101% at worst), where guessing mid-gap is 24% off. Any that it didn't find in the gap (7) count as at its edge. That missed our pass mark, since it often mistook the change from one guest to another. As it's run here, 30 levels of 3d metals were 0.18 eV from measured ones on average, or 21% of their mean depth. Any that it didn't find in the gap (5) count as at its edge. The tests of the method as it's run here weren't blind: the calculation, and our rules for which values count, were refined after results on those cases had been seen, though nothing was fitted to them."}, "values": {"host_band_gap_eV": 4.21, "stable_charges": [1, 0, -1], "further_charges_may_be_stable": true, "transition_levels": [{"charges": "+1/0", "above_valence_band_eV": 2.13, "below_conduction_band_eV": 2.07}, {"charges": "0/-1", "above_valence_band_eV": 3.38, "below_conduction_band_eV": 0.82}], "capture_of_a_carrier": {"charge_before": 0, "captures": "hole", "zero_phonon_line_eV": 2.13, "relaxation_energy_eV": 1.17, "mean_phonon_energy_meV": 64, "huang_rhys_factor": 18.3, "classical_barrier_to_nonradiative_capture_eV": 0.2, "emission_peak_if_radiative_eV": 0.96, "emission_width_at_300_K_eV": 0.7}}}, "DD-RSH-CAM": {"method": {"name": "DD-RSH-CAM supercell at one k-point, with the atoms relaxed from where r²SCAN left them after a search in PBEsol, and also from where the other hybrid did, and corrected for its size, with r²SCAN's changes of energy in a larger supercell of 160 atoms", "program": "Our DFT code, after the semilocal runs in VASP 6.6.1, with our own scripts for the search, the relaxations and the size correction", "known_error": "As it's run here, against 42 measured levels of 3d metals on a site (19 in Si or Ge), this method was 0.23 eV off on average, or 19% of the gap (89% at worst), where guessing mid-gap is 24% off. Any that it didn't find in the gap (7) count as at its edge. That missed our pass mark, since it often mistook the change from one guest to another. It gave no value for 3 more. As it's run here, 27 levels of 3d metals were 0.44 eV from measured ones on average, or 51% of their mean depth. We count that as a miss. Any that it didn't find in the gap (7) count as at its edge. It gave no value for 3 more, which may be the harder ones. The tests of the method as it's run here weren't blind: the calculation, and our rules for which values count, were refined after results on those cases had been seen, though nothing was fitted to them."}, "values": {"host_band_gap_eV": 5.72, "stable_charges": null, "transition_levels": [{"charges": "+1/0", "above_valence_band_eV": null, "below_conduction_band_eV": null}, {"charges": "0/-1", "above_valence_band_eV": null, "below_conduction_band_eV": null}]}}}, "agreement": "The functionals r²SCAN and HSE06 agree that this defect can turn positive (a donor level) or negative (an acceptor level), and that it is stable at a charge of +1, 0 and −1. A level counts here however deep it is, and needn't dope the crystal. Further charges may be stable in HSE06. The defect has no settled list of charges in DD-RSH-CAM. Of the levels that can be compared, (+1/0) differs most: r²SCAN and HSE06 put it 64% and 51% of the way up their gaps, and differ by 13% of the gap. Levels that aren't settled in DD-RSH-CAM are left out of this comparison, and may differ more. These results aren't independent: the hybrids start from r²SCAN's structures and spins, or from each other's, and try no other charge, and r²SCAN takes HSE06's band edges. At a charge of +4 their spins differ, with a net moment of 0 μB in r²SCAN, 2 μB in HSE06 and 2 μB in DD-RSH-CAM. At a charge of +2 their spins differ, with a net moment of 0 μB in r²SCAN, 4 μB in HSE06 and 4 μB in DD-RSH-CAM.", "formation_energy_from_the_elements_in_mid_gap": {"about": "The guest comes from its element at 0 K, and any atom that it replaces returns to its own, so no compound limits their chemical potentials. The Fermi level is in the middle of HSE06's gap, and each method has its own lowest charge there. The elements have r²SCAN's structures and magnetic orders in each method, but for weak moments and moves worth under 0.05 eV, and any change that r²SCAN found in a larger supercell is added in each. Unless it's noted otherwise, the r²SCAN and rev-vdW-DF2 values are VASP's, shifted by our DFT code's difference from it on single points in r²SCAN. The HSE06 value comes from the same code and supercells as its levels, with no dispersion forces. The rev-vdW-DF2 value comes from single points in VASP on r²SCAN's structures and spins, at each charge within 0.5 eV of the lowest in r²SCAN. HSE06's and rev-vdW-DF2's formation energies haven't been checked against measurements. HSE06's value rests on elemental Mn, and a hybrid is poorly suited to a magnetic metal.", "r²SCAN": {"program": "VASP, shifted towards our DFT code", "charge": 1, "energy_eV": -0.42}, "HSE06": {"program": "our DFT code", "charge": 1, "energy_eV": -0.13, "by_charge_with_fermi_level_at_valence_band_top_eV": {"+1": -2.23, "0": -0.1, "−1": 3.28}}, "rev-vdW-DF2": {"program": "VASP, shifted towards our DFT code", "charge": 1, "energy_eV": -0.2}, "agreement": {"on_the_sign": "they agree", "spread_eV": 0.29, "spread_as_percent_of_the_mean_size": 116}}, "explaining_quantities": {"about": "These are for the first supercell, and the charges that came out stable, except those whose energy is only an estimate. Each functional relaxes from the last one's structure, and stops once it's predicted to gain under 8 meV more (16 in r²SCAN, after its first step), so distances may be a few hundredths of an Å off its own minimum, or still the last one's. One k-point can split bonds that should be equal, by as much as 6% for a soft centre in a narrow gap, and so a splitting of that size doesn't show a real distortion. A guest's move off its site may be false too. Orbitals are Kohn–Sham ones at the supercell's one k-point, which misses the band edges, and count from that functional's own valence-band top with no correction for the cell's charge, so they aren't transition levels. The nearest atoms needn't all be bonded.", "host_band_edges_on_r²SCAN's_structure_with_the_mean_potentials_aligned": {"r²SCAN": {"valence_band_top_eV": 0.0, "conduction_band_bottom_eV": 3.0}, "HSE06": {"valence_band_top_eV": -0.86, "conduction_band_bottom_eV": 3.34}}, "host_static_permittivity_in_r²SCAN_principal_values": [10.1, 10.5, 12.4], "r²SCAN": {"moments_and_shares": "within VASP's atomic spheres", "nearest_atoms_of_the_replaced_atom_Å": {"O": [1.94, 1.95, 1.95, 2.01, 2.07, 2.07]}, "by_charge": {"+1": {"nearest_atoms_Å": {"O": [1.88, 1.88, 1.88, 1.94, 1.99, 1.99]}, "guest_off_its_site_Å": 0.04, "largest_move_of_a_host_atom_Å": 0.1, "the_cell's_moment_μB": 3, "moment_on_the_guest_μB": 2.86, "highest_filled_orbital": {"eV": -0.07, "percent_on_the_guest": 0}, "lowest_empty_orbital": {"eV": 2.3, "percent_on_the_guest": 61}}, "0": {"nearest_atoms_Å": {"O": [1.9, 1.94, 2.0, 2.01, 2.14, 2.15]}, "guest_off_its_site_Å": 0.01, "largest_move_of_a_host_atom_Å": 0.07, "the_cell's_moment_μB": 4, "moment_on_the_guest_μB": 3.7, "highest_filled_orbital": {"eV": 1.81, "percent_on_the_guest": 60}, "lowest_empty_orbital": {"eV": 2.68, "percent_on_the_guest": 65}}, "-1": {"nearest_atoms_Å": {"O": [2.03, 2.08, 2.09, 2.13, 2.22, 2.23]}, "guest_off_its_site_Å": 0.04, "largest_move_of_a_host_atom_Å": 0.18, "the_cell's_moment_μB": 5, "moment_on_the_guest_μB": 4.5, "highest_filled_orbital": {"eV": 2.96, "percent_on_the_guest": 73}, "lowest_empty_orbital": {"eV": 3.99, "percent_on_the_guest": 1}}}}, "HSE06": {"moments_and_shares": "Hirshfeld's and Voronoi's, in our DFT code", "nearest_atoms_of_the_replaced_atom_Å": {"O": [1.94, 1.94, 1.94, 2.01, 2.08, 2.08]}, "by_charge": {"+2": {"is_settled": false, "nearest_atoms_Å": {"O": [1.87, 1.87, 1.89, 1.92, 1.97, 1.97]}, "guest_off_its_site_Å": 0.05, "largest_move_of_a_host_atom_Å": 0.22, "the_cell's_moment_μB": 4, "moment_on_the_guest_μB": 2.88, "highest_filled_orbital": {"eV": 0.02, "percent_on_the_guest": 0}, "lowest_empty_orbital": {"eV": 1.59, "percent_on_the_guest": 0}}, "+1": {"nearest_atoms_Å": {"O": [1.87, 1.87, 1.88, 1.93, 1.98, 1.98]}, "guest_off_its_site_Å": 0.04, "largest_move_of_a_host_atom_Å": 0.11, "the_cell's_moment_μB": 3, "moment_on_the_guest_μB": 2.88, "highest_filled_orbital": {"eV": -0.08, "percent_on_the_guest": 0}, "lowest_empty_orbital": {"eV": 3.58, "percent_on_the_guest": 54}}, "0": {"nearest_atoms_Å": {"O": [1.89, 1.92, 2.0, 2.01, 2.13, 2.15]}, "guest_off_its_site_Å": 0.01, "largest_move_of_a_host_atom_Å": 0.08, "the_cell's_moment_μB": 4, "moment_on_the_guest_μB": 3.66, "highest_filled_orbital": {"eV": 1.27, "percent_on_the_guest": 41}, "lowest_empty_orbital": {"eV": 4.23, "percent_on_the_guest": 60}}, "-1": {"nearest_atoms_Å": {"O": [2.05, 2.09, 2.09, 2.15, 2.23, 2.24]}, "guest_off_its_site_Å": 0.05, "largest_move_of_a_host_atom_Å": 0.19, "the_cell's_moment_μB": 5, "moment_on_the_guest_μB": 4.52, "highest_filled_orbital": {"eV": 2.46, "percent_on_the_guest": 61}, "lowest_empty_orbital": {"eV": 5.2, "percent_on_the_guest": 1}}}}, "DD-RSH-CAM": {"moments_and_shares": "Hirshfeld's and Voronoi's, in our DFT code", "nearest_atoms_of_the_replaced_atom_Å": {"O": [1.94, 1.94, 1.94, 2.01, 2.08, 2.08]}, "by_charge": {"+4": {"is_settled": false, "nearest_atoms_Å": {"O": [1.85, 1.88, 1.89, 1.9, 1.96, 1.96]}, "guest_off_its_site_Å": 0.06, "largest_move_of_a_host_atom_Å": 0.2, "the_cell's_moment_μB": 2, "moment_on_the_guest_μB": 3.08, "highest_filled_orbital": {"eV": -0.03, "percent_on_the_guest": 0}, "lowest_empty_orbital": {"eV": 3.96, "percent_on_the_guest": 0}}, "+2": {"is_settled": false, "nearest_atoms_Å": {"O": [1.87, 1.87, 1.88, 1.92, 1.96, 1.97]}, "guest_off_its_site_Å": 0.05, "largest_move_of_a_host_atom_Å": 0.23, "the_cell's_moment_μB": 4, "moment_on_the_guest_μB": 3.09, "highest_filled_orbital": {"eV": 0.03, "percent_on_the_guest": 0}, "lowest_empty_orbital": {"eV": 4.08, "percent_on_the_guest": 0}}, "+1": {"is_settled": false, "nearest_atoms_Å": {"O": [1.87, 1.87, 1.88, 1.92, 1.97, 1.98]}, "guest_off_its_site_Å": 0.05, "largest_move_of_a_host_atom_Å": 0.11, "the_cell's_moment_μB": 3, "moment_on_the_guest_μB": 3.09, "highest_filled_orbital": {"eV": -0.08, "percent_on_the_guest": 0}, "lowest_empty_orbital": {"eV": 5.07, "percent_on_the_guest": 52}}, "0": {"is_settled": false, "nearest_atoms_Å": {"O": [1.89, 1.92, 2.0, 2.01, 2.14, 2.15]}, "guest_off_its_site_Å": 0.02, "largest_move_of_a_host_atom_Å": 0.08, "the_cell's_moment_μB": 4, "moment_on_the_guest_μB": 3.75, "highest_filled_orbital": {"eV": 0.61, "percent_on_the_guest": 23}, "lowest_empty_orbital": {"eV": 6.28, "percent_on_the_guest": 57}}, "-1": {"is_settled": false, "nearest_atoms_Å": {"O": [2.07, 2.1, 2.1, 2.16, 2.24, 2.25]}, "guest_off_its_site_Å": 0.04, "largest_move_of_a_host_atom_Å": 0.2, "the_cell's_moment_μB": 5, "moment_on_the_guest_μB": 4.61, "highest_filled_orbital": {"eV": 1.64, "percent_on_the_guest": 47}, "lowest_empty_orbital": {"eV": 6.76, "percent_on_the_guest": 1}}}}}, "structure": {"host": {"relaxed_in": "r²SCAN", "relaxed_by": "our DFT code", "cell": {"a": 12.256, "b": 3.04, "c": 5.809, "beta": 103.81}, "sites": [["Ga", "4i", 0.0905, 0, 0.2948], ["Ga", "4i", 0.3413, 0, 0.1856], ["O", "4i", 0.1642, 0, 0.6091], ["O", "4i", 0.1733, 0, 0.0635], ["O", "4i", 0.4963, 0, 0.7562]], "starting_structure": "a measured one from the Crystallography Open Database"}, "defect_in_r²SCAN": {"supercell_vectors_Å": [[7.517, 1.52, -5.638], [-6.128, 7.599, -0.002], [4.74, 7.599, 5.643]], "the_16_nearest_atoms_from_the_guest_by_charge_Å": {"+1": [["O", -0.32, -1.44, 1.16], ["O", -0.32, 1.44, 1.16], ["O", 1.85, 0.0, 0.35], ["O", -1.85, 0.0, -0.6], ["O", 0.17, 1.46, -1.33], ["O", 0.17, -1.46, -1.34], ["Ga", -0.01, -3.06, 0.02], ["Ga", -0.01, 3.06, 0.03], ["Ga", -1.74, 1.53, -2.06], ["Ga", -1.74, -1.53, -2.07], ["Ga", -3.24, 0.01, 0.68], ["Ga", 2.89, -1.53, 0.65], ["Ga", 2.89, 1.53, 0.65], ["Ga", 0.11, -1.51, 2.99], ["Ga", 0.11, 1.51, 2.99], ["Ga", 1.5, 1.51, -2.68]], "0": [["O", 1.87, 0.0, 0.35], ["O", -1.82, 0.0, -0.65], ["O", -0.37, 1.58, 1.18], ["O", -0.37, -1.58, 1.18], ["O", 0.18, -1.58, -1.43], ["O", 0.18, 1.59, -1.43], ["Ga", 0.01, 3.06, -0.01], ["Ga", 0.01, -3.06, 0.0], ["Ga", -1.68, -1.54, -2.1], ["Ga", -1.68, 1.54, -2.11], ["Ga", -3.19, 0.0, 0.64], ["Ga", 0.11, 1.52, 2.94], ["Ga", 0.12, -1.53, 2.94], ["Ga", 2.9, -1.53, 0.62], ["Ga", 2.89, 1.53, 0.62], ["O", 1.11, 0.0, 3.22]], "-1": [["O", 2.01, 0.0, 0.34], ["O", -0.44, 1.66, 1.18], ["O", -0.44, -1.66, 1.19], ["O", -1.97, 0.0, -0.81], ["O", 0.16, -1.64, -1.49], ["O", 0.16, 1.64, -1.5], ["Ga", 0.01, 3.04, -0.05], ["Ga", 0.01, -3.04, -0.03], ["Ga", -1.7, -1.52, -2.12], ["Ga", -1.7, 1.52, -2.13], ["Ga", -3.2, 0.0, 0.57], ["Ga", 0.12, 1.53, 2.89], ["Ga", 0.12, -1.54, 2.9], ["O", 1.11, 0.0, 3.18], ["Ga", 2.94, 1.53, 0.59], ["Ga", 2.94, -1.52, 0.6]]}}}, "notes": {"on all the methods": ["Charges from +4 to −2 were calculated, in a supercell of 80 atoms whose images lie 9.5 Å apart. There, at one mean-value k-point, away from Γ, VASP relaxed 117 defect structures with PBEsol, and then, with r²SCAN, the best at each charge that the defect held. A relaxation stops, often at its first step in the second functional, once it is predicted to gain under 4 meV more in the first or 8 meV in the second (16 after its first step), and that gain is counted. One that runs out of steps may have up to 50 meV left. The size correction (after Kumagai and Oba) uses a static permittivity of 10.1 to 12.5 by axis. Of the structures in PBEsol, 12 began from random distortions on the reported site, at charges of +1, 0 and −1. Where PBEsol left other forms near the best there, the lowest few were relaxed in r²SCAN too. That stage found no clearly lower state that is counted. Each of two sites of Ga had its own search through the charges. The numbers here are for the site Ga2, on which the defect costs least in r²SCAN, to within 0.05 eV, at a charge of 0.", "The levels on the other site are only for information, and are from r²SCAN's energies in the first supercell, counted from HSE06's valence-band top. On Ga1 it costs 1.21 eV more in mid-gap, and has (+3/+2) at 0.12 eV; (+2/+1) at 1.48 eV; (+1/0) at 1.94 eV; (0/−1) at 3.30 eV.", "Only the nearest neighbours are listed, so longer bonds may be left out.", "An element's sites are numbered in the order in which the structure lists them.", "Every value leaves out spin–orbit coupling, which in r²SCAN hardly changes the host's gap.", "The host was relaxed with its symmetry kept. On a coarser k-mesh that both codes took, VASP's gap with the supercell's PAW files differs from our DFT code's in HSE06 by −0.022 eV (−0.5%), and in DD-RSH-CAM by −0.020 eV (−0.4%).", "DD-RSH-CAM's share of exact exchange comes from the electronic permittivity in r²SCAN, and wasn't made self-consistent. Fitted to the screening in the random-phase approximation on r²SCAN's bands, its inverse range is 1.48 Å⁻¹.", "The search can still miss a lower structure. In 91 settled defects of a random sample, twelve further random starting structures at each charge that they held lowered the least energy at some Fermi level by over 0.1 eV in 11, in r²SCAN's first supercell. The median of those falls was 0.4 eV (17% of the gap), and the largest 1.9 eV. Counting unstable charges too, 27 of 424 states fell by over 0.1 eV. This record's values include no such further random structures.", "To scale any error here, 0.1 eV is 2.4% of this crystal's gap in HSE06. The tests and other runs of ours that the methods' notes cite mostly used earlier builds of the programs."], "on r²SCAN": ["Aligned by the mean electrostatic potential, HSE06's valence-band top lies 0.86 eV below r²SCAN's, and its conduction-band bottom 0.34 eV above r²SCAN's, whose gap is 3.00 eV with the supercell's settings. Unless it is said below, a deep level stays put while those edges move, so its depth changes by that edge's shift.", "With r²SCAN, VASP also relaxed the states that are stable or nearly so in a larger supercell, of 160 atoms whose images lie 12.2 Å apart, and corrected them likewise. That changed their energies by −0.02 eV at +1, 0.00 eV at 0 and −0.02 eV at −1. The results include those changes, while the structures and the relaxation that follows a capture are the first cell's. Any other charge takes the change of the nearest one that was repeated. Counting from the valence-band top, the first cell alone gave (+1/0) at 2.67 eV; (0/−1) at 3.71 eV.", "At a charge of +1, with three unpaired electrons and 93% of the atoms' spin on one Mn, it has 6 O at 1.88 to 1.99 Å, where Ga had 6 O at 1.94 to 2.08 Å. At a charge of 0, with four unpaired electrons and 94% of the atoms' spin on one Mn, it has 6 O at 1.90 to 2.15 Å, where Ga had 6 O at 1.94 to 2.08 Å. At a charge of −1, with five unpaired electrons and 94% of the atoms' spin on one Mn, it has 6 O at 2.03 to 2.23 Å, where Ga had 6 O at 1.94 to 2.08 Å.", "At a charge of 0 the defect can capture a hole from the valence-band top, which frees 2.69 eV. The atoms then move, by 1.6 amu^½ Å in mass-weighted distance, and give 1.06 eV to phonons, so the emission peaks at 1.63 eV. Of that relaxation, 0.34 eV is the correction for the cell's size, mostly for the ions' polarisation beyond it. The motion and its forces are only those within the cell. By the forces that set off that motion, the phonons' mean energy is 64 meV, and so the Huang–Rhys factor is 17. That makes the band 0.62 eV wide at half its height in the cold, and 0.67 eV at 300 K. The two states' parabolas cross 0.62 eV up, which is the classical barrier to capture without light. Any error in HSE06's gap passes into these energies. Stiff modes rule the phonons' mean energy, so the Huang–Rhys factor is a lower bound. This isn't the light of a transition within Mn's own d or f shells, which wasn't calculated. The hole is taken from its band's edge, though by this method it first traps itself in this crystal, by 0.68 eV, which would lower the zero-phonon line by as much. In our tests of an earlier version of this method in GaN, emission peaks were 0.15 to 0.9 eV too low, or 4 to 26% of its gap.", "At a charge of +4 and −1 at least one starting structure didn't settle, or moved atoms too far out for this cell, and is left out. Where Mn has a partly filled d or f shell, its levels are less sure, since r²SCAN misplaces such a shell.", "No formation energy is given at a charge of +4, +2 or −2, where the spin that lay lowest in PBEsol had some of its charge in a band, so that the one that was kept may be an excited state.", "O₂ is taken as no richer than at 1000 K and 1 bar, and all else is at 0 K. With the Fermi level less than 2.36 eV above the valence-band top, or less than 0.18 eV below the conduction-band bottom, its energy is below zero, so it would form until it had pushed the Fermi level back.", "HSE06 often makes so wide a gap too narrow, by a few tenths of an eV or, in the widest, by over 2 eV, so levels may lie further from one edge or both than is given, and one just inside the true gap may be missed. The edges' error also passes into the formation energies of charged states, and of those with a shallow or localised carrier.", "The chemical potentials rest on energies at 0 K in r²SCAN, by our DFT code, of the elements, the host and any competing phases, each relaxed within its symmetry and searched for lower magnetic states in small cells. Those phases were picked from lists of known and predicted crystals by earlier calculations and learned potentials' estimates, so one may have been missed. Unmeasured cells that seem to be only the host with a little of the guest weren't counted.", "The formation energy depends only on the difference between the two chemical potentials, and other pairs may give the same.", "The potentials depend on a compound of which our lists have no measured structure. If it isn't really so stable, the defect would usually cost less."], "on HSE06": ["Our DFT code then relaxed the perfect cell and eleven of the defect's structures in HSE06, on the same lattice. The perfect cell's atoms moved by up to 0.02 Å, which gained 0.03 eV, and the defect's structures were given the same moves beforehand. The valence-band top and the gap of 4.21 eV are HSE06's by our DFT code for the crystal's own cell, whose atoms were relaxed likewise, but on a k-mesh and with its symmetry kept. That widened the gap by 0.01 eV.", "At a charge of +2 the last holes include some on the host's atoms, up to 6.0 Å from the guest. Their level of 0.19 eV is hardly deeper, if at all, than that of a hole in the perfect crystal, which we estimate at 0.25 eV. So that charge isn't counted. Whether a charge more positive than +1 is stable isn't known.", "At each structure's end our DFT code searched for a lower electronic state, with the net spin free. The atoms were held in that search, so it can miss a state that is lower only once they have moved. At a charge of −2 it found a state 2.81 eV lower, with a net moment of 6.0 μB, which isn't counted, since a carrier is in a band or a wide orbital there, which gains too much by exchange with itself in so small a cell.", "At a charge of +4 the defect was also relaxed from the structure and spin that it has in DD-RSH-CAM, which gave the state that counts, whose gain on relaxing is from there. At a charge of +2 the defect was also relaxed from the structure and spin that it has in DD-RSH-CAM, which gave the state that counts, whose gain on relaxing is from there.", "With r²SCAN, VASP also relaxed the states that are stable or nearly so in a larger supercell, of 160 atoms whose images lie 12.2 Å apart, and corrected them likewise. That changed their energies by −0.02 eV at +1, 0.00 eV at 0 and −0.02 eV at −1. HSE06 wasn't run in that cell, and its energies at those charges are given the same changes. Any other charge takes the change of the nearest one that was repeated.", "As the Fermi level rises through the gap, the defect's charge seems to go from +2 to +1, then 0, then −1. (+2/+1) isn't settled, and came out 0.19 eV above the valence-band top and 4.02 eV below the conduction-band bottom. (+1/0) lies 2.13 eV above the valence-band top and 2.07 eV below the conduction-band bottom. (0/−1) lies 3.38 eV above the valence-band top and 0.82 eV below the conduction-band bottom.", "Counting from the valence-band top, the study from r²SCAN's energies, in HSE06's gap of 4.20 eV on r²SCAN's structure, has (+1/0) at 2.69 eV; (0/−1) at 3.69 eV.", "At a charge of +2, with four unpaired electrons and 71% of the atoms' spin on one Mn, it has 6 O at 1.87 to 1.97 Å, where Ga had 6 O at 1.94 to 2.08 Å. At a charge of +1, with three unpaired electrons and 94% of the atoms' spin on one Mn, it has 6 O at 1.87 to 1.98 Å, where Ga had 6 O at 1.94 to 2.08 Å. At a charge of 0, with four unpaired electrons and 91% of the atoms' spin on one Mn, it has 6 O at 1.89 to 2.15 Å, where Ga had 6 O at 1.94 to 2.08 Å. At a charge of −1, with five unpaired electrons and 90% of the atoms' spin on one Mn, it has 6 O at 2.05 to 2.24 Å, where Ga had 6 O at 1.94 to 2.08 Å.", "The defect's own relaxation in HSE06 gained 0.32 eV at +4, 0.01 eV at +2, 0.01 eV at +1, 0.01 eV at 0, 0.02 eV at −1 and 0.03 eV at −2.", "At a charge of 0 the defect can capture a hole from the valence-band top, which frees 2.13 eV. The atoms then move, by 1.7 amu^½ Å in mass-weighted distance, and give 1.17 eV to phonons, so the emission peaks at 0.96 eV. Of that relaxation, 0.35 eV is the correction for the cell's size, mostly for the ions' polarisation beyond it. The motion and its forces are only those within the cell. By the forces that set off that motion, the phonons' mean energy is 64 meV, and so the Huang–Rhys factor is 18. That makes the band 0.64 eV wide at half its height in the cold, and 0.70 eV at 300 K. The two states' parabolas cross 0.20 eV up, which is the classical barrier to capture without light. Any error in HSE06's gap passes into these energies. Stiff modes rule the phonons' mean energy, so the Huang–Rhys factor is a lower bound. This isn't the light of a transition within Mn's own d or f shells, which wasn't calculated. This hybrid's light, as it's calculated here, wasn't checked against measurement.", "At a charge of +4 and −1 at least one starting structure didn't settle, or moved atoms too far out for this cell, and is left out. Where Mn has a partly filled d or f shell, its levels are less sure, since its starting structures and spins come from semilocal functionals, and a hybrid too can misplace such a shell. That near the valence-band top, and at so high a charge, (+2/+1) may not lie in the gap at all, given the error of the correction for the cell's size.", "HSE06 often makes so wide a gap too narrow, by a few tenths of an eV or, in the widest, by over 2 eV, so levels may lie further from one edge or both than is given, and one just inside the true gap may be missed.", "The search can miss holes that are trapped on separate anions, and the hybrid was given a further start for them only where its notes say so, on one choice of atoms. So a state with several holes may lie lower than any here, by some tenths of an eV or more, which would move or add levels on the valence band's side."], "on DD-RSH-CAM": ["Our DFT code then relaxed the perfect cell and ten of the defect's structures in DD-RSH-CAM, on the same lattice. The perfect cell's atoms moved by up to 0.06 Å, which gained 0.18 eV, and the defect's structures were given the same moves beforehand. The valence-band top and the gap of 5.72 eV are DD-RSH-CAM's by our DFT code for the crystal's own cell, whose atoms were relaxed likewise, but on a k-mesh and with its symmetry kept. That widened the gap by 0.04 eV. DD-RSH-CAM's share of exact exchange falls from 100% at short range to 26% at long range, which is the inverse of the crystal's electronic permittivity, and is half way between at 0.3 Å.", "At a charge of +2 the last holes include some on the host's atoms, up to 6.0 Å from the guest. Their level of 1.49 eV is hardly deeper, if at all, than that of a hole in the perfect crystal, which we estimate at 1.39 eV. So that charge isn't counted. Whether a charge more positive than +1 is stable isn't known.", "At each structure's end our DFT code searched for a lower electronic state, with the net spin free. The atoms were held in that search, so it can miss a state that is lower only once they have moved. For the states that count it found none more than 0.03 eV lower.", "At a charge of +2 the defect was also relaxed from the structure and spin that it has in HSE06, which gave no clearly lower state that it holds tightly.", "With r²SCAN, VASP also relaxed the states that are stable or nearly so in a larger supercell, of 160 atoms whose images lie 12.2 Å apart, and corrected them likewise. That changed their energies by −0.02 eV at +1, 0.00 eV at 0 and −0.02 eV at −1. DD-RSH-CAM wasn't run in that cell, and its energies at those charges are given the same changes. Any other charge takes the change of the nearest one that was repeated.", "As the Fermi level rises through the gap, the defect's charge seems to go from +4 to +2, then +1, then 0, then −1. (+4/+2) isn't settled: at a charge of +3, a further electron may well be held like the one before it, but this method can't show by how much. Whatever that state's energy, the charges +4 and +2 cross 0.75 eV above the valence-band top and 4.97 eV below the conduction-band bottom. The charge of +2 may not be stable at all, since the state at a charge of +3 may lie lower. (+2/+1) isn't settled, and came out 1.49 eV above the valence-band top and 4.24 eV below the conduction-band bottom. (+1/0) isn't settled, and came out 2.26 eV above the valence-band top and 3.46 eV below the conduction-band bottom. (0/−1) isn't settled, and came out 3.92 eV above the valence-band top and 1.81 eV below the conduction-band bottom.", "Counting from the valence-band top, the study from r²SCAN's energies, in HSE06's gap of 4.2 eV, has (+1/0) at 2.69 eV; (0/−1) at 3.69 eV. That puts (+1/0) 1.50 eV and (0/−1) 0.51 eV below HSE06's conduction-band bottom.", "At a charge of +4, with two unpaired electrons and 49% of the atoms' spin on one Mn, it has 6 O at 1.85 to 1.96 Å, where Ga had 6 O at 1.93 to 2.08 Å. At a charge of +2, with four unpaired electrons and 72% of the atoms' spin on one Mn, it has 6 O at 1.87 to 1.97 Å, where Ga had 6 O at 1.93 to 2.08 Å. At a charge of +1, with three unpaired electrons and 94% of the atoms' spin on one Mn, it has 6 O at 1.87 to 1.98 Å, where Ga had 6 O at 1.93 to 2.08 Å. At a charge of 0, with four unpaired electrons and 93% of the atoms' spin on one Mn, it has 6 O at 1.89 to 2.15 Å, where Ga had 6 O at 1.93 to 2.08 Å. At a charge of −1, with five unpaired electrons and 92% of the atoms' spin on one Mn, it has 6 O at 2.07 to 2.25 Å, where Ga had 6 O at 1.93 to 2.08 Å.", "In DD-RSH-CAM some of the charge is in a band at a charge of −2, so that state is left out.", "The defect's own relaxation in DD-RSH-CAM gained 2.42 eV at +4, 1.02 eV at +2, 0.02 eV at +1, 0.01 eV at 0 and 0.04 eV at −1.", "The following capture's numbers are only for information, and aren't settled, since its level isn't. At a charge of +1 the defect can capture an electron from the conduction-band bottom, which frees 3.46 eV. The atoms then move, by 1.7 amu^½ Å in mass-weighted distance, and give 1.43 eV to phonons, so the emission peaks at 2.03 eV. Of that relaxation, 0.36 eV is the correction for the cell's size, mostly for the ions' polarisation beyond it. The motion and its forces are only those within the cell. By the forces that set off that motion, the phonons' mean energy is 83 meV, and so the Huang–Rhys factor is 17. That makes the band 0.81 eV wide at half its height in the cold, and 0.84 eV at 300 K. The two states' parabolas cross 0.72 eV up, which is the classical barrier to capture without light. Any error in DD-RSH-CAM's gap passes into these energies.", "At a charge of +4 and −1 at least one starting structure didn't settle, or moved atoms too far out for this cell, and is left out. Where Mn has a partly filled d or f shell, its levels are less sure, since its starting structures and spins come from semilocal functionals, and a hybrid too can misplace such a shell.", "In our tests on oxides of Zn, Cd or main-group metals, DD-RSH-CAM's gap was usually wider than the measured one, in nine of them by 0.7 eV on average. So this gap may be too wide, and levels may lie nearer one edge or both than is given.", "The search can miss holes that are trapped on separate anions, and the hybrid was given a further start for them only where its notes say so, on one choice of atoms. So a state with several holes may lie lower than any here, by some tenths of an eV or more, which would move or add levels on the valence band's side."]}, "run_times": ["HSE06 single point, with a search for lower states, in our DFT code (80 atoms): 228 s on 8 vCPUs (AMD EPYC).", "HSE06 relaxation, with a search for lower states, in our DFT code (80 atoms): 163 s on 8 vCPUs (AMD EPYC).", "HSE06 band edges of the host in our DFT code (10 atoms): 18 s on 16 vCPUs (AMD EPYC).", "HSE06 relaxation of the host's own cell in our DFT code (10 atoms): 97 s on 8 vCPUs (Intel Xeon).", "HSE06 band edges of the host in our DFT code (10 atoms): 29 s on 8 vCPUs (AMD EPYC).", "HSE06 relaxation, with a search for lower states, in our DFT code, 10 runs (80 atoms): 12 to 47 s each on one H200.", "HSE06 relaxation, with a search for lower states, in our DFT code, 3 runs (80 atoms): 30 to 35 s each on one H100.", "DD-RSH-CAM single point, with a search for lower states, in our DFT code (80 atoms): 378 s on 8 vCPUs (AMD EPYC).", "DD-RSH-CAM relaxation, with a search for lower states, in our DFT code, 2 runs (80 atoms): 300 to 2,811 s each on 8 vCPUs (AMD EPYC, Intel Xeon).", "DD-RSH-CAM band edges of the host in our DFT code (10 atoms): 24 s on 16 vCPUs (AMD EPYC).", "DD-RSH-CAM relaxation of the host's own cell in our DFT code (10 atoms): 240 s on 8 vCPUs (Intel Xeon).", "DD-RSH-CAM band edges of the host in our DFT code (10 atoms): 210 s on 8 vCPUs (Intel Xeon).", "DD-RSH-CAM relaxation, with a search for lower states, in our DFT code, 5 runs (80 atoms): 52 to 146 s each on one H100.", "DD-RSH-CAM relaxation, with a search for lower states, in our DFT code, 5 runs (80 atoms): 26 to 48 s each on one H200.", "HSE06 single point, with a search for lower states, in our DFT code (80 atoms): 18 s on one H200.", "DD-RSH-CAM single point, with a search for lower states, in our DFT code (80 atoms): 54 s on one H100.", "HSE06 single point of a reference in our DFT code, 2 runs (4 to 29 atoms): 37 to 1,838 s each on 8 vCPUs (AMD EPYC).", "r²SCAN single point, with a search for lower states, in our DFT code, 4 runs (80 atoms): 55 to 126 s each on 8 vCPUs (AMD EPYC, Intel Xeon).", "r²SCAN single point of a reference in our DFT code, 2 runs (4 to 29 atoms): 4 to 104 s each on 8 vCPUs (AMD EPYC)."]}